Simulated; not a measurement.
{"formula": "ScZrAu2Zn2", "space_group": "P-3m1", "property": "relaxed structure and formation energy", "method": {"name": "r²SCAN", "program": "our DFT code", "known_error": "On alloys and other crystals with few anions or none in our tests, it missed measured formation enthalpies by 0.05 eV per atom and volumes by 1.5% on average. Its competing phases and elements may have used any of our builds. Put on one zero, their energies agreed within 0.13 meV per atom in nine of ten, but about one magnetic run in fifty ended in another state."}, "notes": ["A learned potential took the relaxation's first steps, and DFT finished it. No distortion of lower symmetry was looked for, except any that an order of spins or orbitals brings, so the crystal may be unstable against one.", "The values with spin–orbit coupling rest on a further run, with no atom moved and the spins started along c. All the others leave it out. In our tests on six compounds, our DFT code and VASP differed by 0.01 eV per atom on average in the coupling's effect on the formation energy.", "The hull is built from a list of measured and predicted phases of these elements, in the same method. Most of those were relaxed by a learned potential and then loosely by DFT, which in a few left the potential's cell as it was.", "In our tests the cohesive energies of 22 transition metals missed by 0.4 eV per atom on average, and a compound carries its elements' errors in proportion.", "The states at the Fermi level are averaged over about 0.1 eV.", "Our list of phases has no other structure of this formula, so none was compared."], "caution": "Some of these results are doubtful; see the notes after them.", "structure": {"cell": {"a": 4.499, "c": 6.066}, "sites": [["Sc", "1a", 0, 0, 0], ["Zr", "1b", 0, 0, 0.5], ["Au", "2d", "1/3", "2/3", 0.2529], ["Zn", "2d", "1/3", "2/3", 0.7489]], "relaxed_in": "r²SCAN", "before_relaxation": {"source": "a calculated one from the Alexandria database", "space_group": "P-3m1", "cell": {"a": 4.554, "c": 6.049}, "sites": [["Sc", "1a", 0, 0, 0], ["Zr", "1b", 0, 0, 0.5], ["Au", "2d", "1/3", "2/3", 0.2532], ["Zn", "2d", "1/3", "2/3", 0.749]]}}, "values": {"formation_energy_eV_per_atom": -0.586, "energy_above_hull_meV_per_atom": 38, "cohesive_energy_eV_per_atom": 3.84, "band_gap_eV": 0.0, "states_at_fermi_level_per_eV_per_atom": 0.54, "unenhanced_sommerfeld_coefficient_mJ_per_K2_per_mol_of_atoms": 1.27, "density_g_per_cm3": 10.32, "volume_Å3_per_atom": 17.72, "magnetic_order": "ferromagnetic", "kind_of_order_is_decided_in_this_method": false, "net_moment_μB_per_formula_unit": 0.84, "formation_energy_with_spin_orbit_eV_per_atom": -0.616, "band_gap_with_spin_orbit_eV": 0.0, "states_at_fermi_level_with_spin_orbit_per_eV_per_atom": 0.53, "dimensions_of_bonding": 3, "is_polar": false, "nearest_neighbours_Å": {"Au–Zn": 2.6, "Zr–Au": 3.0, "Sc–Zn": 3.01}, "neighbours": {"Sc": "6 Zn at 3.01 Å, 6 Au at 3.02 Å and 2 Zr at 3.03 Å", "Zr": "6 Au at 3.00 Å, 6 Zn at 3.00 Å and 2 Sc at 3.03 Å", "Au": "5 Zn (3 at 2.60, 1 at 3.01 and 1 at 3.06 Å), 3 Zr at 3.00 Å and 3 Sc at 3.02 Å", "Zn": "5 Au (3 at 2.60, 1 at 3.01 and 1 at 3.06 Å), 3 Zr at 3.00 Å and 3 Sc at 3.01 Å"}, "shortest_distances_of_other_pairs_Å": {"Au–Au": 3.97, "Zn–Zn": 3.98}, "lowest_mixture_of_other_formulas": [{"formula": "ScAu2", "space_group": "I4/mmm", "share_of_atoms": 0.5, "formation_energy_eV_per_atom": -0.874, "structure_is_from": "the Materials Project"}, {"formula": "ZrZn2", "space_group": "Fd-3m", "share_of_atoms": 0.5, "formation_energy_eV_per_atom": -0.374, "structure_is_from": "the Materials Project"}], "energy_above_that_mixture_meV_per_atom": 38}, "notes_on_the_results": {"notes": ["The formation energy is relative to hcp Sc (ferromagnetic in r²SCAN, unlike the real metal; the moments lower that metal by about 40 meV per Sc atom), ω-Zr (lower in r²SCAN than its usual form), fcc Au and hcp Zn.", "The magnetic order is undecided, since the lowest states are too close to rank with confidence. DFT often gives a metal weak moments that the real one lacks, so this one's may not be real."]}, "run_times": {"relaxation_and_ground_state": ["The learned potential PET-MAD, first guess at the structure, which DFT may not use (6 atoms): 10 s on 4 vCPUs (AMD EPYC).", "Our DFT code, r²SCAN single point, 8 runs: from 8 s (6 atoms, 100 k-points, spin-polarised) to 22 s (6 atoms, 972 k-points, spin-polarised) on 4 vCPUs (AMD EPYC), summing to 1.9 min.", "Our DFT code, r²SCAN single point, 5 runs (12 atoms, spin-polarised): from 16 s to 29 s (both of those: 288 k-points, light settings) on 16 vCPUs (AMD EPYC), summing to 1.8 min.", "Our DFT code, r²SCAN relaxation, 3 runs (spin-polarised): from 19 s (6 atoms, 450 k-points, 8 steps) to 37 s (12 atoms, 486 k-points, 4 steps) on 16 vCPUs (AMD EPYC), summing to 93 s.", "Our DFT code, r²SCAN single point with band energies (6 atoms, 972 k-points, bands at 231 k-points, spin-polarised): 16 s on 16 vCPUs (AMD EPYC).", "Our DFT code, r²SCAN single point with density of states (6 atoms, 240 k-points, 1,920-point k-mesh for the density of states, spin-polarised): 8 s on 16 vCPUs (AMD EPYC).", "Our DFT code, r²SCAN+SOC single point with density of states (6 atoms, 240 k-points, 1,920-point k-mesh for the density of states): 20 s on 16 vCPUs (AMD EPYC).", "Together these used 73 vCPU-minutes."]}}